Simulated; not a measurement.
{"formula": "C13H17BrCl2N2OPtS", "space_group": "P-1", "property": "relaxed structure and formation energy", "method": {"name": "r²SCAN+rVV10", "program": "dft", "known_error": "On molecular and organic crystals with hydrogen in our tests, none with a Hubbard U, it put 14 formation energies 0.1 eV per atom below their measured enthalpies, and made volumes 5% too small, on average. Its competing phases and elements may have used any of our builds. Put on one zero, their energies agreed within 0.13 meV per atom in nine of ten, but about one magnetic run in fifty ended in another state."}, "notes": ["The values with spin–orbit coupling rest on a further run, with no atom moved. All the others leave it out.", "The hull is built from a list of measured and predicted phases of these elements, in the same method. Most of those were relaxed by a learned potential and then loosely by DFT, which in a few left the potential's cell as it was.", "In our tests the cohesive energies of 22 transition metals missed by 0.4 eV per atom on average, and a compound carries its elements' errors in proportion.", "The formation energy leaves out zero-point energy, which matters with so much hydrogen.", "The cohesive energy is relative to free atoms, and not to free molecules.", "An organic compound can lie far above the hull and still keep, since its bonds change only over high barriers.", "The groups are judged by their atoms' distances, and leave out bonds to metals.", "A label such as N1 counts that element's sites, in the structure's order.", "Our list of phases has no other structure of this formula, so none was compared.", "In a crystal of molecules, the gap in r²SCAN+rVV10 was typically 35 to 45% narrower than by G₀W₀ in our tests."], "structure": {"cell": {"a": 7.706, "b": 9.982, "c": 11.001, "alpha": 91.66, "beta": 97.91, "gamma": 98.62}, "sites": [["N", "2i", 0.1791, 0.0073, 0.3076], ["N", "2i", 0.2855, 0.0741, 0.4941], ["H", "2i", 0.0716, 0.6876, 0.7626], ["H", "2i", 0.0574, 0.8055, 0.3423], ["H", "2i", 0.062, 0.462, 0.1939], ["H", "2i", 0.089, 0.526, 0.6959], ["H", "2i", 0.1348, 0.1067, 0.1467], ["H", "2i", 0.1455, 0.6059, 0.4683], ["H", "2i", 0.1737, 0.4156, 0.9916], ["H", "2i", 0.1972, 0.8914, 0.5816], ["H", "2i", 0.1853, 0.9421, 0.8529], ["H", "2i", 0.2621, 0.9756, 0.138], ["H", "2i", 0.3058, 0.6142, 0.3616], ["H", "2i", 0.3611, 0.5608, 0.515], ["H", "2i", 0.2723, 0.179, 0.6594], ["H", "2i", 0.4377, 0.2515, 0.5738], ["H", "2i", 0.4577, 0.3299, 1.004], ["H", "2i", 0.4648, 0.0919, 0.931], ["H", "2i", 0.5341, 0.8978, 0.3443], ["Pt", "2i", 0.3712, 0.29, 0.3154], ["C", "2i", 0.0005, 0.4128, 0.2679], ["C", "2i", 0.0193, 0.0918, 0.8767], ["C", "2i", 0.0201, 0.2259, 0.9166], ["C", "2i", 0.1343, 0.9002, 0.3796], ["C", "2i", 0.1461, 0.0034, 0.173], ["C", "2i", 0.1763, 0.3119, 0.9612], ["C", "2i", 0.1828, 0.0463, 0.8826], ["C", "2i", 0.2005, 0.9427, 0.4971], ["C", "2i", 0.2553, 0.5625, 0.4383], ["C", "2i", 0.272, 0.1149, 0.3777], ["C", "2i", 0.3369, 0.2634, 0.9664], ["C", "2i", 0.3402, 0.1305, 0.9267], ["C", "2i", 0.371, 0.1568, 0.6029], ["O", "2i", 0.0876, 0.326, 0.4891], ["S", "2i", 0.1715, 0.3916, 0.389], ["Br", "2i", 0.1976, 0.7027, 0.0912], ["Cl", "2i", 0.4226, 0.8257, 0.7627], ["Cl", "2i", 0.5038, 0.4915, 0.2343]], "relaxed_in": "r²SCAN+rVV10", "before_relaxation": {"source": "a measured one from the Crystallography Open Database", "space_group": "P-1", "cell": {"a": 7.812, "b": 10.126, "c": 11.334, "alpha": 91.66, "beta": 98.46, "gamma": 99.05}, "sites": [["N", "2i", 0.1727, 0.0099, 0.3067], ["N", "2i", 0.2859, 0.0727, 0.4878], ["H", "2i", 0.0498, 0.6677, 0.7788], ["H", "2i", 0.0603, 0.8191, 0.3497], ["H", "2i", 0.0632, 0.4758, 0.2083], ["H", "2i", 0.0828, 0.539, 0.7055], ["H", "2i", 0.1235, 0.098, 0.1492], ["H", "2i", 0.1536, 0.5977, 0.4589], ["H", "2i", 0.1746, 0.3942, 0.9901], ["H", "2i", 0.188, 0.8935, 0.5596], ["H", "2i", 0.1979, 0.9533, 0.8544], ["H", "2i", 0.2402, 0.9823, 0.1424], ["H", "2i", 0.3135, 0.6016, 0.3849], ["H", "2i", 0.331, 0.5494, 0.5173], ["H", "2i", 0.3466, 0.1099, 0.6666], ["H", "2i", 0.3496, 0.2429, 0.5936], ["H", "2i", 0.4433, 0.3206, 0.9973], ["H", "2i", 0.4551, 0.0974, 0.9257], ["H", "2i", 0.4932, 0.8415, 0.4035], ["Pt", "2i", 0.3681, 0.2895, 0.3159], ["C", "2i", 0.0062, 0.4174, 0.2635], ["C", "2i", 0.0236, 0.0903, 0.8757], ["C", "2i", 0.0258, 0.2211, 0.9163], ["C", "2i", 0.1276, 0.9038, 0.3767], ["C", "2i", 0.1381, 0.0073, 0.1748], ["C", "2i", 0.1788, 0.3058, 0.9618], ["C", "2i", 0.1941, 0.0425, 0.8809], ["C", "2i", 0.1977, 0.944, 0.4908], ["C", "2i", 0.2504, 0.5524, 0.4429], ["C", "2i", 0.2697, 0.1145, 0.3752], ["C", "2i", 0.338, 0.262, 0.9662], ["C", "2i", 0.3451, 0.1269, 0.9237], ["C", "2i", 0.3801, 0.1527, 0.5951], ["O", "2i", 0.0714, 0.3164, 0.4743], ["S", "2i", 0.1658, 0.3869, 0.3842], ["Br", "2i", 0.1902, 0.712, 0.0902], ["Cl", "2i", 0.4217, 0.82, 0.7549], ["Cl", "2i", 0.4937, 0.4916, 0.2373]]}}, "values": {"formation_energy_eV_per_atom": -0.173, "energy_above_hull_meV_per_atom": 239, "cohesive_energy_eV_per_atom": 4.53, "band_gap_eV": 3.77, "gap_is_direct": false, "least_direct_gap_eV": 3.84, "density_g_per_cm3": 2.39, "volume_Å3_per_atom": 10.89, "magnetic_order": "none", "formation_energy_with_spin_orbit_eV_per_atom": -0.171, "band_gap_with_spin_orbit_eV": 3.72, "least_direct_gap_with_spin_orbit_eV": 3.77, "covalent_groups_of_non_metals_per_formula_unit": {"C11H11BrN2": 1, "C2H6OS": 1}, "dimensions_of_bonding": 0, "is_polar": false, "nearest_neighbours_Å": {"H–C": 1.07, "C–C": 1.35, "N–C": 1.35, "O–S": 1.47, "C–Br": 1.91, "Pt–C": 1.98, "Pt–Cl": 2.34}, "neighbours": {"N1 and N2": "3 C at 1.35 to 1.47 Å", "H1, H2, H3, H4, H5, H6, H7, H8, H9, H10, H11, H12, H13, H14, H15, H16 and H17": "1 C at 1.07 to 1.09 Å", "Pt": "1 C at 1.98 Å, 1 S at 2.19 Å and 2 Cl at 2.34 and 2.37 Å [PtCSCl₂ square]", "C1 and C9": "3 H at 1.09 Å and 1 S at 1.77 to 1.78 Å", "C2": "3 C (2 at 1.40 and 1 at 1.50 Å)", "C3": "2 C at 1.39 and 1.40 Å (122° apart) and 1 Br at 1.91 Å", "C4 and C8": "1 H at 1.07 to 1.08 Å, 1 C at 1.35 Å and 1 N at 1.38 Å (C–C–N 107°)", "C5": "2 H at 1.09 Å (107° apart), 1 N at 1.47 Å and 1 C at 1.50 Å (N–C–C 112°)", "C6, C7, C11 and C12": "1 H at 1.08 to 1.09 Å and 2 C at 1.39 to 1.40 Å (C–C–C 119 to 122°)", "C10": "2 N at 1.35 Å (105° apart) and 1 Pt at 1.98 Å", "C13": "3 H at 1.09 Å and 1 N at 1.45 Å", "O": "1 S at 1.47 Å", "S": "1 O at 1.47 Å, 2 C at 1.77 and 1.78 Å and 1 Pt at 2.19 Å", "Br": "1 C at 1.91 Å", "Cl1 and Cl2": "1 Pt at 2.34 to 2.37 Å"}, "lowest_mixture_of_other_formulas": [{"formula": "C", "share_of_atoms": 0.303}, {"formula": "CH4", "space_group": "I-43m", "share_of_atoms": 0.197, "formation_energy_eV_per_atom": -0.258, "structure_is_from": "the Materials Project"}, {"formula": "NH4Br", "space_group": "P-43m", "share_of_atoms": 0.158, "formation_energy_eV_per_atom": -0.6, "structure_is_from": "the Materials Project"}, {"formula": "NH4Cl", "space_group": "P-43m", "share_of_atoms": 0.158, "formation_energy_eV_per_atom": -0.706, "structure_is_from": "the Materials Project"}, {"formula": "(H3O)Cl", "space_group": "R3m", "share_of_atoms": 0.132, "formation_energy_eV_per_atom": -0.969, "structure_is_from": "the Materials Project"}, {"formula": "PtS", "space_group": "P4_2/mmc", "share_of_atoms": 0.053, "formation_energy_eV_per_atom": -0.518, "structure_is_from": "the Materials Project"}], "energy_above_that_mixture_meV_per_atom": 239}, "measured": ["The calculation began from the structure of COD 4072444 (Newman et al., Organometallics, 2007, doi:10.1021/om700671y)."], "notes_on_the_results": {"notes": ["DFT reaches this structure both by itself and after a learned potential has taken the relaxation's first steps. No distortion of lower symmetry was looked for, except any that an order of spins or orbitals brings, so the crystal may be unstable against one.", "Its volume ends 5% smaller than in the measured structure from which it began. The calculation leaves out thermal and zero-point expansion.", "The strongest bonds, judged by their lengths, form separate PtC₁₃ON₂H₁₇SBrCl₂ groups, and the shortest contact between those is H–O at 2.12 Å. Between atoms other than H it is C–O at 3.13 Å.", "The formation energy is relative to N₂ molecules, H₂ molecules, fcc Pt, graphite, O₂ molecules, orthorhombic S₈, solid Br₂ and Cl₂ molecules.", "No moments survive from a start with parallel spins.", "The band gap is indirect, from the zone-boundary point k = (0.5, −0.5, 0) to the zone-boundary point k = (0, 0, 0.5). The least direct gap lies at the zone-boundary point k = (0, 0.5, 0). Here k is in the reciprocal axes of the conventional cell."]}, "run_times": {"relaxation_and_ground_state": ["The learned potential PET-MAD, first guess at the structure, which DFT may not use (76 atoms): 78 s on 4 vCPUs (AMD EPYC).", "r²SCAN+rVV10 single point, 3 runs (76 atoms, 12 k-points): from 10 s to 15 s (spin-polarised) on 16 vCPUs (AMD EPYC), summing to 38 s.", "r²SCAN+rVV10 relaxation, 4 runs (76 atoms): from 36 s (8 k-points, 13 steps) to 52 s (12 k-points, 15 steps) on 16 vCPUs (AMD EPYC), summing to 3.0 min.", "r²SCAN+rVV10 single point with band energies, 2 runs (76 atoms, 12 k-points): 38 s (bands at 70 k-points) and 74 s (bands at 84 k-points) on 16 vCPUs.", "r²SCAN+rVV10+SOC single point with band energies (76 atoms, 12 k-points, bands at 12 k-points): 56 s on 16 vCPUs (Intel Xeon).", "Together these used 1.8 vCPU-hours."]}}